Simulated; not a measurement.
{"material": "In(101) on SrO-ended SrTiO₃(001) (cubic perovskite structure)", "family": "metal films on oxides and halides", "design": {"metal": "In(101)", "substrate": "SrTiO3(001):SrO"}, "interface": "In(101) on SrO-ended SrTiO₃(001) (cubic perovskite structure)", "metal_structure": "body-centred tetragonal", "model": "A clean film on a clean face, at 0 K. It is strained to a common cell with at least six of its atoms to a layer, and never to a smaller one or a multiple of that, even where the two lattices match, so it usually meets the face at many different sites. The work of adhesion is the work to part them, or twice the metal's surface energy if that is less. The contact angle follows from it by the Young–Dupré equation.", "method": "r²SCAN+rVV10 with PAW at 450 eV, in the DFT code. The learned potential PET-MAD searched for the face's reconstruction and the film's placing, and DFT relaxed the lowest that it found, with the ceramic's lower half held and the film's outer layers rigid. There is no dipole correction. Each material's crystal and surface energy, and an insulator's band edges, were calculated once beforehand, and aren't among this design's timed runs.", "check_against_measurements": {"summary": "The work of adhesion was compared with published wetting, mostly read at second hand (Harding 1970, Ogino 1973, Li 1992, Gladkikh 2015, and others). Nearly all is of liquid drops, whose works were divided by 0.78, the median ratio of the liquids' measured tensions to the calculated surface energies. On 46 pairs, changes were 0.73 J/m² off, against 0.84 for predicting none, but changes of substrate alone were no better than predicting none, and Fe, Co and Ni on silica came out about 1 J/m² too low. So the least change is supported only for a change of metal. A single contact angle, fitted to all pairs, does better, at 0.60. Pairs that reacted in the laboratory were left out, though some are allowed here, such as Ti on MgO. The angle was not scored, and the height and the barrier are unchecked. Three pairs that were found later, on Y₂O₃ and BaTiO₃, were missed by 0.4 to 0.6 J/m², and leave those figures nearly as they are. Only 16 of the listed crystals were compared, so the rest are unchecked, as are films of Sb, Bi and compounds.", "properties": {"work of adhesion": {"bar": "missed, with an error in a change of 0.73 J/m² where at most 0.45 was allowed, and 73% of signs right where 80% were needed", "least_change_taken_as_resolved": "0.8 J/m²"}}, "failed": {"a work of adhesion's change between two substrates": "an error in a change of 0.68 J/m², against a bar of 0.45 and 0.60 for predicting no change"}}, "warnings": ["A barrier below about 1 eV may be no barrier at all, since r²SCAN's Fermi level stops near its own conduction edge, which lies up to 0.8 eV below HSE06's.", "There is no Hubbard U, and no spin unless the metal is a magnet, so electrons that pass to the oxide's cations are poorly described."], "caution": "Some of these results are doubtful; see the notes after them.", "work_of_adhesion_J_per_m2": 0.65, "work_to_part_J_per_m2": 0.65, "work_to_part_before_sides_relax_J_per_m2": 0.93, "work_to_part_by_PET_MAD_J_per_m2": 0.41, "given_back_as_sides_relax_J_per_m2": {"film": 0.23, "ceramic": 0.06}, "contact_angle_degrees": 75, "metal_surface_energy_J_per_m2": 0.52, "ceramic_surface_energy_mean_of_both_faces_J_per_m2": 1.43, "first_layer_above_highest_ceramic_atom_angstrom": 2.73, "first_layer_to_nearest_ceramic_atom": {"In–Sr": {"least_angstrom": 3.41, "mean_angstrom": 3.54, "film_atoms": 8, "film_atoms_near_the_least": 8, "near_means_within_angstrom": 0.35}, "In–O": {"least_angstrom": 2.3, "mean_angstrom": 3.07, "film_atoms": 8, "film_atoms_near_the_least": 4, "near_means_within_angstrom": 0.35}, "In–Ti": {"least_angstrom": 4.25, "mean_angstrom": 4.91, "film_atoms": 8, "film_atoms_near_the_least": 4, "near_means_within_angstrom": 0.35}}, "in_the_top_angstrom_of_a_cell_of_the_bare_face": "1 O and 1 Sr", "area_angstrom2": 75.9, "film_principal_strains": [0.0471, -0.0457], "angle_as_laid_between_film_shortest_in_plane_bond_and_face_shortest_repeat_degrees": 18.4, "k_mesh": [3, 3, 1], "electron_barrier_with_HSE06_edges_eV": 0.37, "ceramic_HSE06_gap_on_its_mesh_eV": 3.36, "barrier_range_over_the_middle_atoms_eV": 0.2, "barrier_definition": "The bulk's HSE06 conduction edge, lined up on the electrostatic potential at the slab's middle atoms, less the slab's r²SCAN+rVV10 Fermi level. The range is the span of those atoms' line-ups. That span is between single sites of a thin, relaxed slab, and isn't the mean's error. In 173 test designs the innermost atoms alone moved the mean by at most about 0.25 eV.", "bulk_HSE06_and_r2SCAN_edges_seconds_on_16_CPUs": 19, "structure_relaxed_by_PET_MAD": {"cell_angstrom": [[3.897, 7.794, 0.0], [-7.794, 3.897, 0.0], [0.0, 0.0, 31.92]], "elements": ["Sr", "Sr", "Sr", "Sr", "Sr", "O", "O", "O", "O", "O", "Ti", "Ti", "Ti", "Ti", "Ti", "O", "O", "O", "O", "O", "O", "O", "O", "O", "O", "Sr", "Sr", "Sr", "Sr", "Sr", "O", "O", "O", "O", "O", "Ti", "Ti", "Ti", "Ti", "Ti", "O", "O", "O", "O", "O", "O", "O", "O", "O", "O", "Sr", "Sr", "Sr", "Sr", "Sr", "O", "O", "O", "O", "O", "Ti", "Ti", "Ti", "Ti", "Ti", "O", "O", "O", "O", "O", "O", "O", "O", "O", "O", "In", "In", "In", "In", "In", "In", "In", "In", "In", "In", "In", "In", "In", "In", "In", "In", "In", "In", "In", "In", "In", "In", "In", "In", "In", "In", "In", "In", "In", "In", "In", "In"], "positions_angstrom": [[-3.903, 3.932, 15.066], [-3.931, 7.747, 15.145], [-3.889, 11.726, 15.115], [0.017, 3.863, 15.021], [0.0, 7.804, 15.099], [-1.914, 1.955, 15.3], [-1.948, 5.824, 15.315], [-1.923, 9.8, 15.353], [-5.851, 5.857, 15.195], [1.912, 5.811, 15.329], [-1.959, 1.947, 13.317], [-1.948, 5.853, 13.321], [-1.962, 9.745, 13.325], [-5.848, 5.844, 13.34], [1.952, 5.846, 13.325], [-0.001, 9.735, 13.342], [-3.883, 5.851, 13.306], [-3.895, 9.741, 13.384], [-0.008, 1.947, 13.273], [0.003, 5.854, 13.322], [-1.951, 3.898, 13.31], [-1.955, 7.799, 13.384], [-5.844, 3.886, 13.293], [-5.835, 7.807, 13.287], [1.956, 7.792, 13.353], [-3.904, 3.906, 11.289], [-3.91, 7.783, 11.293], [0.006, 0.013, 11.291], [0.006, 3.889, 11.285], [0.0, 7.794, 11.287], [-1.969, 1.937, 11.361], [-1.94, 5.866, 11.367], [-1.958, 9.72, 11.382], [-5.836, 5.843, 11.327], [1.964, 5.863, 11.372], [-1.949, 1.949, 9.406], [-1.949, 5.846, 9.406], [-1.949, 9.743, 9.406], [-5.846, 5.846, 9.406], [1.948, 5.846, 9.406], [-3.897, 1.949, 9.406], [-3.897, 5.846, 9.406], [-3.897, 9.743, 9.406], [0.0, 1.949, 9.406], [0.0, 5.846, 9.406], [-1.949, 3.897, 9.406], [-1.949, 7.794, 9.406], [-5.846, 3.897, 9.406], [1.948, 3.897, 9.406], [1.948, 7.794, 9.406], [-3.884, 3.912, 7.338], [-3.884, 7.809, 7.338], [-7.781, 3.912, 7.338], [0.014, 3.912, 7.338], [0.014, 7.809, 7.338], [-1.96, 1.939, 7.431], [-1.96, 5.836, 7.431], [-1.96, 9.734, 7.431], [-5.857, 5.836, 7.431], [1.937, 5.836, 7.431], [-1.901, 1.997, 5.595], [-1.901, 5.894, 5.595], [-1.901, 9.791, 5.595], [-5.798, 5.894, 5.595], [1.996, 5.894, 5.595], [-0.046, 9.705, 5.501], [-3.943, 5.808, 5.501], [-3.943, 9.705, 5.501], [-0.046, 1.911, 5.501], [-0.046, 5.808, 5.501], [-1.991, 3.857, 5.5], [-1.991, 7.754, 5.5], [-5.888, 3.857, 5.5], [1.906, 3.857, 5.5], [1.906, 7.754, 5.5], [-6.146, 9.511, 17.585], [-2.748, 14.45, 18.344], [-4.192, 11.488, 18.651], [-5.588, 17.218, 17.586], [-5.807, 13.956, 17.593], [-7.869, 11.824, 18.656], [-8.269, 16.428, 18.567], [-1.858, 9.968, 17.594], [-0.294, 14.494, 20.994], [-2.713, 12.112, 21.145], [-5.261, 9.529, 20.983], [-3.782, 15.061, 21.084], [-6.14, 12.492, 21.08], [-4.787, 17.898, 21.078], [-7.065, 15.341, 21.068], [-1.935, 9.146, 21.0], [1.304, 15.095, 23.721], [-1.132, 12.66, 23.721], [-3.567, 10.224, 23.721], [-2.106, 15.583, 23.721], [-4.542, 13.147, 23.721], [-6.977, 10.711, 23.721], [-5.516, 16.07, 23.721], [-7.951, 13.634, 23.721], [-0.347, 16.169, 26.42], [-2.782, 13.733, 26.42], [-5.218, 11.298, 26.42], [-3.756, 16.656, 26.42], [-6.192, 14.22, 26.42], [-8.628, 11.785, 26.42], [0.628, 13.246, 26.42], [-1.808, 10.81, 26.42]]}, "structure_relaxed_by_DFT": {"cell_angstrom": [[3.897, 7.794, 0.0], [-7.794, 3.897, 0.0], [0.0, 0.0, 31.92]], "elements": ["Sr", "Sr", "Sr", "Sr", "Sr", "O", "O", "O", "O", "O", "Ti", "Ti", "Ti", "Ti", "Ti", "O", "O", "O", "O", "O", "O", "O", "O", "O", "O", "Sr", "Sr", "Sr", "Sr", "Sr", "O", "O", "O", "O", "O", "Ti", "Ti", "Ti", "Ti", "Ti", "O", "O", "O", "O", "O", "O", "O", "O", "O", "O", "Sr", "Sr", "Sr", "Sr", "Sr", "O", "O", "O", "O", "O", "Ti", "Ti", "Ti", "Ti", "Ti", "O", "O", "O", "O", "O", "O", "O", "O", "O", "O", "In", "In", "In", "In", "In", "In", "In", "In", "In", "In", "In", "In", "In", "In", "In", "In", "In", "In", "In", "In", "In", "In", "In", "In", "In", "In", "In", "In", "In", "In", "In", "In"], "positions_angstrom": [[-3.912, 3.926, 15.05], [-3.918, 7.755, 15.138], [-3.894, 11.719, 15.102], [0.021, 3.845, 15.008], [-0.001, 7.808, 15.083], [-1.918, 1.944, 15.272], [-1.966, 5.859, 15.273], [-1.932, 9.769, 15.308], [-5.855, 5.854, 15.181], [1.928, 5.809, 15.294], [-1.953, 1.943, 13.306], [-1.946, 5.849, 13.308], [-1.959, 9.742, 13.318], [-5.842, 5.84, 13.328], [1.952, 5.839, 13.319], [-0.004, 9.739, 13.317], [-3.888, 5.847, 13.274], [-3.898, 9.741, 13.347], [-0.01, 1.942, 13.252], [0.001, 5.847, 13.305], [-1.952, 3.898, 13.3], [-1.953, 7.797, 13.329], [-5.846, 3.886, 13.276], [-5.839, 7.801, 13.262], [1.946, 7.79, 13.323], [-3.905, 3.903, 11.289], [-3.906, 7.785, 11.297], [0.006, 0.008, 11.294], [0.009, 3.889, 11.285], [0.001, 7.792, 11.293], [-1.97, 1.941, 11.34], [-1.936, 5.855, 11.342], [-1.956, 9.727, 11.352], [-5.842, 5.842, 11.309], [1.957, 5.862, 11.347], [-1.949, 1.949, 9.406], [-1.949, 5.846, 9.406], [-1.949, 9.743, 9.406], [-5.846, 5.846, 9.406], [1.948, 5.846, 9.406], [-3.897, 1.949, 9.406], [-3.897, 5.846, 9.406], [-3.897, 9.743, 9.406], [0.0, 1.949, 9.406], [0.0, 5.846, 9.406], [-1.949, 3.897, 9.406], [-1.949, 7.794, 9.406], [-5.846, 3.897, 9.406], [1.948, 3.897, 9.406], [1.948, 7.794, 9.406], [-3.884, 3.912, 7.338], [-3.884, 7.809, 7.338], [-7.781, 3.912, 7.338], [0.014, 3.912, 7.338], [0.014, 7.809, 7.338], [-1.96, 1.939, 7.431], [-1.96, 5.836, 7.431], [-1.96, 9.734, 7.431], [-5.857, 5.836, 7.431], [1.937, 5.836, 7.431], [-1.901, 1.997, 5.595], [-1.901, 5.894, 5.595], [-1.901, 9.791, 5.595], [-5.798, 5.894, 5.595], [1.996, 5.894, 5.595], [-0.046, 9.705, 5.501], [-3.943, 5.808, 5.501], [-3.943, 9.705, 5.501], [-0.046, 1.911, 5.501], [-0.046, 5.808, 5.501], [-1.991, 3.857, 5.5], [-1.991, 7.754, 5.5], [-5.888, 3.857, 5.5], [1.906, 3.857, 5.5], [1.906, 7.754, 5.5], [-6.27, 9.428, 17.562], [-2.761, 14.371, 18.332], [-4.361, 11.389, 18.616], [-5.573, 17.228, 17.538], [-5.809, 13.998, 17.594], [-7.894, 11.853, 18.611], [-8.252, 16.476, 18.437], [-1.869, 10.034, 17.593], [-0.287, 14.472, 20.865], [-2.788, 12.241, 20.992], [-5.408, 9.424, 20.909], [-4.016, 15.119, 20.966], [-6.158, 12.489, 21.0], [-4.842, 17.985, 20.983], [-7.255, 15.283, 20.979], [-2.089, 9.242, 20.897], [1.351, 15.083, 23.549], [-1.084, 12.647, 23.549], [-3.52, 10.211, 23.549], [-2.058, 15.57, 23.549], [-4.494, 13.134, 23.549], [-6.93, 10.698, 23.549], [-5.468, 16.057, 23.549], [-7.904, 13.621, 23.549], [-0.299, 16.156, 26.249], [-2.735, 13.721, 26.249], [-5.171, 11.285, 26.249], [-3.709, 16.643, 26.249], [-6.145, 14.208, 26.249], [-8.58, 11.772, 26.249], [0.675, 13.234, 26.249], [-1.761, 10.798, 26.249]]}, "notes_on_the_results": {"warnings": ["The first layer's atoms have moved sideways against one another by 1.2 Å in rms, so that layer has turned or rearranged under the rest of the film, and the results are for that structure. In PET-MAD this placing takes 0.41 J/m² to part, against a median of 0.45 for all 16.", "Relaxed from where they part, the two sides would give 0.75 J/m². The work to part is less, since a side lies lower when it's relaxed as it was first made."]}, "run_times": ["search of a film's placings with PET-MAD (107 atoms): 164 s on 16 vCPUs (AMD EPYC).", "r²SCAN+rVV10 relaxation of a slab, 5 runs (32 to 107 atoms): 45 to 365 s each on 16 vCPUs (AMD EPYC, Intel Xeon).", "r²SCAN+rVV10 levels of a slab (107 atoms): 88 s on 16 vCPUs (Intel Xeon)."]}